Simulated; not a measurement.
{"material": "amorphous Si₃₈Al₃₁Hf₃₁ oxide", "family": "amorphous high-κ oxides", "design": {"base": "Hf", "second": "Si", "second_percent": 38, "third": "Al", "third_percent": 31, "fourth": null, "fourth_percent": 0, "nitrogen": 0}, "nominal_atomic_percent": {"Al": 10.9, "Hf": 10.9, "O": 64.85, "Si": 13.36}, "method": "One cell of this glass, which learned potentials quenched from the melt and DFT then relaxed. One cell's values scatter about the glass's. Springs kept the hot anions from pairing. So fast a quench leaves more disorder than a real glass has, and the composition may really crystallise or unmix. VASP then calculated the cells in r²SCAN+rVV10 at one k-point, without spin. A cell counts as relaxed if no force is over 0.15 eV/Å. A learned potential proposes how the ions follow a strain or a field, and directions in which it slides are pinned. That can leave one cell's modulus a fifth too high. The moduli are Voigt's averages, an upper bound. Neighbours are counted within 1.32 times the cation's usual distance to its three nearest anions, and their means are over the cations. The mean bond length averages each kind of bond's median. The formation energy is from the elements' crystals and molecules, whose runs had their own cutoff and k-meshes, with no correction. The electrons' responses are plain r²SCAN's. The spectrum is of independent electrons on a finer mesh, with the empty bands raised by HSE06's shift. Tauc's line is fitted where α is 30,000 to 200,000 per cm, and no gap is given where it ends well below the cells' lowest transitions. The index is at 633 nm, from ε∞ in a finite field, with that spectrum's dispersion.", "check_against_measurements": {"summary": "Against measurements on dense films and bulk glasses of oxides and oxynitrides, this method's mean error, and its root-mean-square error in a change, were: density 1% low and 5% (45 cases); Young's modulus 18% low and 21% (29 cases); index 1% high and 3% (34 cases); dielectric constant κ 3% low and 37% (76 cases); Tauc gap 13% low and 23% (31 cases, and 1 with no value). Over amorphous materials of all sorts, they were 1% high and 2% for 50 bond lengths, and 1% high and 13% for 53 coordination numbers. No formation energy or thermal conductivity was compared.", "properties": {"density": {"bar": "met", "least_change_taken_as_resolved": "12%"}, "Young's modulus": {"bar": "missed, with an error in a change of 21% (23% among films), against a bar of 11% and 64% for predicting no change", "least_change_taken_as_resolved": "26%"}, "refractive index": {"bar": "missed, with an error in a change of 4.1% among films, against a bar of 3.5% and 19% for predicting no change", "least_change_taken_as_resolved": "7%"}, "dielectric constant κ": {"bar": "missed, with an error in a change of 37% (45% among films), against a bar of 15% and 90% for predicting no change", "least_change_taken_as_resolved": "57%"}, "Tauc gap": {"bar": "missed, with an error in a change of 23%, against a bar of 9% and 39% for predicting no change", "least_change_taken_as_resolved": "26%"}, "mean bond length": {"bar": "missed, with an error in a change of 2.7% among films, against a bar of 2% and 22% for predicting no change", "least_change_taken_as_resolved": "4%"}, "mean coordination number": {"bar": "missed, with an error in a change of 13% (15% among films), against a bar of 10% and 69% for predicting no change", "least_change_taken_as_resolved": "17%"}}}, "atoms_in_the_cell": {"Al": 12, "Hf": 11, "O": 66, "Si": 13}, "density_g_per_cm3": 4.645, "mean_coordination": 4.694, "mean_bond_length_angstrom": 1.85, "formation_energy_ev_per_atom": -3.251, "failures": ["It gave no elastic constants. They came out unstable, which this method's noise can cause."], "structure_from_the_learned_potential": {"cubic_cell_side_angstrom": 10.995, "positions_angstrom": {"Al": [[1.097, 4.301, 3.112], [5.963, 3.379, 0.789], [10.785, 6.84, 8.963], [8.59, 4.761, 7.507], [10.911, 1.086, 8.547], [8.905, 4.375, 4.153], [4.645, 10.323, 9.349], [2.709, 2.354, 2.022], [5.911, 0.427, 4.754], [8.826, 2.08, 1.553], [10.628, 3.098, 5.728], [1.345, 7.346, 4.75]], "Hf": [[10.287, 10.281, 1.488], [7.881, 10.899, 10.034], [4.577, 4.976, 3.501], [2.671, 10.352, 3.896], [3.006, 7.633, 8.11], [3.501, 3.38, 10.189], [6.36, 7.598, 8.081], [4.839, 0.245, 1.328], [0.654, 3.974, 8.415], [1.67, 6.27, 0.247], [5.57, 4.886, 6.541]], "O": [[7.788, 9.221, 8.703], [10.76, 2.436, 7.408], [0.539, 4.589, 10.371], [8.29, 8.51, 4.066], [9.197, 0.636, 0.368], [8.792, 5.973, 3.529], [5.799, 3.203, 7.466], [2.967, 9.094, 6.845], [1.108, 2.309, 2.939], [5.92, 10.596, 10.647], [2.872, 7.619, 1.085], [10.677, 1.493, 5.061], [8.094, 2.968, 3.258], [6.165, 4.969, 4.685], [1.846, 2.668, 0.465], [1.338, 0.169, 8.9], [4.776, 8.645, 8.856], [3.718, 4.703, 5.504], [2.118, 8.728, 9.584], [6.124, 0.832, 2.89], [10.631, 3.982, 4.093], [2.955, 3.89, 2.848], [1.121, 4.175, 6.329], [4.651, 6.434, 7.564], [10.564, 7.056, 10.754], [6.051, 2.163, 4.936], [0.925, 5.367, 1.758], [3.279, 5.151, 10.795], [1.498, 6.339, 8.922], [3.397, 10.764, 10.586], [8.046, 3.69, 8.761], [6.73, 6.633, 9.769], [10.911, 2.352, 9.776], [5.594, 3.322, 9.964], [8.994, 9.185, 0.23], [4.454, 6.844, 3.042], [9.006, 4.009, 5.936], [2.052, 6.711, 6.35], [10.131, 3.173, 1.198], [5.593, 3.413, 2.618], [0.713, 10.707, 3.218], [4.32, 9.506, 2.3], [8.09, 6.741, 0.916], [3.261, 0.771, 2.529], [6.738, 8.399, 6.283], [7.068, 1.292, 8.94], [9.714, 0.923, 2.665], [1.713, 5.641, 4.232], [4.242, 0.184, 7.857], [10.348, 8.356, 8.358], [6.023, 5.135, 0.947], [2.273, 0.261, 5.671], [7.372, 10.7, 5.102], [9.569, 10.922, 8.608], [2.295, 8.494, 3.967], [10.001, 8.073, 2.177], [10.655, 7.512, 4.686], [7.238, 5.852, 7.208], [9.17, 9.432, 6.367], [4.322, 2.257, 0.83], [10.097, 5.445, 8.133], [5.582, 7.731, 0.88], [2.515, 3.352, 8.545], [0.859, 10.289, 0.382], [4.497, 10.526, 5.195], [7.23, 2.206, 0.858]], "Si": [[6.554, 2.418, 3.436], [1.873, 10.235, 10.094], [6.555, 6.526, 0.356], [4.265, 7.906, 1.835], [7.836, 9.231, 5.452], [2.193, 5.204, 5.727], [9.268, 9.43, 7.952], [0.075, 1.202, 3.575], [0.29, 3.174, 0.125], [6.684, 2.854, 8.776], [3.476, 10.603, 6.558], [9.423, 7.423, 3.683], [9.358, 7.654, 0.68]]}}, "structure_relaxed_by_dft": {"cubic_cell_side_angstrom": 10.985, "positions_angstrom": {"Al": [[1.095, 4.294, 3.109], [5.946, 3.372, 0.793], [10.789, 6.833, 8.954], [8.584, 4.753, 7.509], [10.897, 1.093, 8.547], [8.894, 4.371, 4.154], [4.65, 10.32, 9.337], [2.707, 2.348, 2.013], [5.896, 0.422, 4.743], [8.814, 2.073, 1.546], [10.617, 3.097, 5.729], [1.344, 7.339, 4.746]], "Hf": [[10.286, 10.277, 1.503], [7.884, 10.875, 10.034], [4.584, 4.967, 3.484], [2.68, 10.336, 3.877], [3.011, 7.63, 8.091], [3.496, 3.372, 10.179], [6.355, 7.585, 8.075], [4.836, 0.239, 1.318], [0.657, 3.976, 8.409], [1.678, 6.275, 0.243], [5.569, 4.887, 6.521]], "O": [[7.789, 9.192, 8.7], [10.746, 2.434, 7.405], [0.539, 4.601, 10.36], [8.287, 8.505, 4.053], [9.196, 0.638, 0.372], [8.796, 5.965, 3.514], [5.811, 3.207, 7.457], [2.936, 9.105, 6.841], [1.104, 2.305, 2.93], [5.92, 10.58, 10.637], [2.866, 7.634, 1.088], [10.668, 1.49, 5.064], [8.086, 2.97, 3.257], [6.179, 4.965, 4.664], [1.844, 2.676, 0.46], [1.335, 0.176, 8.902], [4.771, 8.642, 8.836], [3.722, 4.698, 5.491], [2.11, 8.707, 9.579], [6.113, 0.821, 2.891], [10.622, 3.975, 4.093], [2.954, 3.877, 2.856], [1.118, 4.175, 6.325], [4.65, 6.426, 7.547], [10.561, 7.06, 10.741], [6.028, 2.157, 4.933], [0.934, 5.357, 1.751], [3.283, 5.144, 10.803], [1.509, 6.324, 8.909], [3.398, 10.749, 10.576], [8.049, 3.688, 8.776], [6.714, 6.618, 9.766], [10.907, 2.366, 9.766], [5.59, 3.315, 9.958], [8.982, 9.184, 0.238], [4.442, 6.845, 3.059], [8.995, 4.007, 5.936], [2.064, 6.707, 6.341], [10.111, 3.178, 1.197], [5.578, 3.394, 2.615], [0.709, 10.698, 3.206], [4.32, 9.504, 2.32], [8.081, 6.737, 0.915], [3.24, 0.757, 2.498], [6.736, 8.388, 6.274], [7.057, 1.282, 8.938], [9.697, 0.929, 2.668], [1.705, 5.635, 4.225], [4.237, 0.193, 7.848], [10.351, 8.347, 8.348], [6.003, 5.129, 0.967], [2.268, 0.283, 5.645], [7.363, 10.694, 5.09], [9.562, 10.909, 8.608], [2.28, 8.482, 3.943], [10.002, 8.065, 2.176], [10.642, 7.503, 4.698], [7.234, 5.845, 7.205], [9.163, 9.43, 6.36], [4.315, 2.252, 0.83], [10.089, 5.445, 8.125], [5.574, 7.728, 0.889], [2.53, 3.373, 8.523], [0.862, 10.272, 0.389], [4.487, 10.505, 5.185], [7.212, 2.193, 0.867]], "Si": [[6.548, 2.41, 3.436], [1.873, 10.219, 10.089], [6.542, 6.52, 0.367], [4.258, 7.907, 1.849], [7.83, 9.225, 5.441], [2.196, 5.197, 5.716], [9.266, 9.419, 7.946], [0.072, 1.2, 3.576], [0.286, 3.19, 0.131], [6.684, 2.849, 8.774], [3.46, 10.609, 6.547], [9.423, 7.418, 3.678], [9.351, 7.65, 0.678]]}}, "run_times": ["melt and quench on the learned potential PET-MAD-S 1.6 (with VASP's single points, to correct its pressure), 6 runs (97 to 102 atoms): 5,695 to 6,499 s each on 4 vCPUs (AMD EPYC).", "r²SCAN+rVV10 relaxation in VASP, 6 runs (97 to 102 atoms): 207 to 521 s each on 16 vCPUs (AMD EPYC, Intel Xeon).", "r²SCAN response to a field in VASP, 4 runs (97 to 102 atoms): 1,545 to 1,936 s each on 16 vCPUs (AMD EPYC).", "r²SCAN+rVV10 force constants in VASP, 4 runs (97 to 102 atoms): 417 to 661 s each on 16 vCPUs (AMD EPYC, Intel Xeon).", "r²SCAN+rVV10 elastic constants in VASP, 5 runs (97 to 102 atoms): 753 to 1,512 s each on 16 vCPUs (AMD EPYC, Intel Xeon).", "HSE06 levels in VASP, 4 runs (97 to 102 atoms): 109 to 241 s each on 16 vCPUs (AMD EPYC, Intel Xeon).", "r²SCAN optical spectrum in VASP, 4 runs (97 to 102 atoms): 536 to 916 s each on 16 vCPUs (AMD EPYC).", "r²SCAN+rVV10 elastic constants in VASP, with no result: 1,730 s on 16 vCPUs (AMD EPYC)."]}